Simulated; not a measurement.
{"formula": "YNi2GaSi", "space_group": "P4/nmm", "property": "electric field gradients and quadrupole couplings", "method": {"name": "r²SCAN", "program": "our DFT code", "known_error": "In our tests on 74 crystals, 83 quadrupole couplings of various elements lay typically 10% from the measured ones, and within 25% four times in five, though small ones can be far off."}, "notes": ["The gradients are for atoms at rest. Vzz is the tensor's principal value of largest size. A coupling is the size of eQVzz/h, for the isotope's tabulated quadrupole moment Q (Stone, IAEA, INDC(NDS)-0833, 2021). A site's number counts its element's sites in the structure's order."], "caution": "Some of these results are doubtful; see the notes after them.", "structure": {"origin_choice": 2, "cell": {"a": 3.972, "c": 9.684}, "sites": [["Y", "2c", 0.25, 0.25, 0.2456], ["Ni", "2a", 0.75, 0.25, 0], ["Ni", "2c", 0.25, 0.25, 0.6437], ["Ga", "2b", 0.75, 0.25, 0.5], ["Si", "2c", 0.25, 0.25, 0.8762]], "relaxed_in": "r²SCAN", "starting_structure": "a guess, made by putting other elements into another crystal's structure, and relaxing or resizing it with learned potentials"}, "values": {"sites": {"Y": {"Vzz_1e21_V_per_m2": 3.74, "asymmetry": 0.0}, "Ni1": {"Vzz_1e21_V_per_m2": -0.26, "asymmetry": 0.0, "isotope": "61Ni", "quadrupole_coupling_size_MHz": 1.02, "highest_NQR_line_MHz": 0.51}, "Ni2": {"Vzz_1e21_V_per_m2": 0.61, "asymmetry": 0.0, "isotope": "61Ni", "quadrupole_coupling_size_MHz": 2.38, "highest_NQR_line_MHz": 1.19}, "Ga": {"Vzz_1e21_V_per_m2": -3.53, "asymmetry": 0.0, "Vzz_axis": "along c", "isotope": "69Ga", "quadrupole_coupling_size_MHz": 14.6, "highest_NQR_line_MHz": 7.3}, "Si": {"Vzz_1e21_V_per_m2": -0.42, "asymmetry": 0.0}}}, "ground_state": {"method": "r²SCAN", "program": "our DFT code", "energy_above_hull_meV_per_atom": 0, "magnetic_order": "none"}, "notes_on_the_results": {"notes": ["By Löwdin's projections, Ga's p orbital along the axis of Vzz holds 0.93 electrons, and the two across it 0.77 each on average. These counts move charge from anions to cations, so they compare only between sites with like neighbours, and to about 0.03 electron. In our tests an imbalance of under 0.2 electron followed the gradient poorly.", "The gradient at Ni1 and Ni2 is less sure than the known error says. In our repeats of gradients over 0.3 × 10²¹ V/m² that passed our other checks, our DFT code's and VASP's sizes differed by over a quarter at 17 of 48 sites of Ni and 12 of 44 of Ir, against 4% of all others.", "At Y, Ni1, Ni2 and Si, a coarser mesh of k-points may change the gradient by up to a quarter, or by 0.04 × 10²¹ V/m² where it is small."]}, "run_times": {"this_property": ["Our DFT code, r²SCAN single point with electric field gradients (10 atoms, 2,700 k-points): 20 s on 16 vCPUs (AMD EPYC).", "Our DFT code, r²SCAN single point with electric field gradients (10 atoms, 1,280 k-points): 36 s on 4 vCPUs (AMD EPYC).", "Our DFT code, r²SCAN single point (10 atoms, 588 k-points): 27 s on 4 vCPUs (AMD EPYC).", "Together these used 9.5 vCPU-minutes."]}}